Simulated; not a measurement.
{"formula": "Cu15Al4Si", "space_group": "P4/mmm", "property": "orbital make-up of the electronic states", "method": {"name": "r²SCAN, with Löwdin's projections of the states", "program": "our DFT code", "known_error": "In our tests on 61 crystals, our DFT code and VASP agreed within 0.05 eV on a centre and 1 point on a share nine times in ten, but another choice of orbitals often changes a share by 10 to 60% of itself, and typically moves a centre by 0.1 eV, or by 0.3 for an early metal's d and 0.7 for a metal's p."}, "notes": ["Our DFT code projects the states on free atoms' orbitals, made orthogonal by Löwdin's method, and our own script averages over energy, so counts and shares are approximate.", "A shell's centre is the mean energy of the middle 80% of its filled states, over all its element's atoms, and its marks are the means around their 10% and 90% points. Its count includes its share of the bonds, so a formally empty shell has one too.", "Energies are from the Fermi level, and states are counted down to −12 eV, or −17 for Al 3p and Si 3p. A shell may have gaps between its marks, so its centre is a mean and needn't be a level. Weight in a distant band can pull a mark far out, and the centre too.", "Densities of states are of both spins, and are converged to about 5%, except beside narrow peaks and in dips. Those at the Fermi level are averaged over about 0.1 eV, so beside a steep edge they take in its tail.", "The rest of the states lies in shells that aren't named, such as most elements' outer s, or in no orbital, as between the atoms. Most metals' empty p shells aren't projected on, so their neighbours' counts and shares take in part of that weight."], "values": {"filled_shells": {"Cu 3d": {"electrons_per_atom": 9.7, "centre_eV": -3.58, "lower_mark_eV": -5.0, "upper_mark_eV": -2.4}, "Al 3p": {"electrons_per_atom": 2.7, "centre_eV": -4.16, "lower_mark_eV": -7.8, "upper_mark_eV": -0.6}, "Si 3p": {"electrons_per_atom": 3.4, "centre_eV": -4.42, "lower_mark_eV": -7.7, "upper_mark_eV": -0.6}}, "states_at_the_fermi_level_per_eV_per_atom": 0.26, "mean_states_per_eV_per_atom_in_ranges_from_the_fermi_level": {"−1.5 to 0 eV": 0.35, "−0.3 to 0 eV": 0.25, "0 to 0.3 eV": 0.27, "0 to 1.5 eV": 0.23}, "shares_at_the_fermi_level_percent": {"Al 3p": 36, "Cu 3d": 24, "Si 3p": 9, "the rest": 31}, "states_at_the_fermi_level_per_eV_per_atom_of_its_element": {"Cu 3d": 0.084, "Al 3p": 0.47, "Si 3p": 0.46}}, "structure": {"cell": {"a": 3.633, "c": 18.161}, "sites": [["Cu", "1a", 0, 0, 0], ["Cu", "2e", 0, 0.5, 0.5], ["Cu", "2g", 0, 0, 0.1975], ["Cu", "2g", 0, 0, 0.3993], ["Cu", "4i", 0, 0.5, 0.0966], ["Cu", "4i", 0, 0.5, 0.2986], ["Al", "2h", 0.5, 0.5, 0.1983], ["Al", "2h", 0.5, 0.5, 0.3995], ["Si", "1c", 0.5, 0.5, 0]], "relaxed_in": "r²SCAN", "starting_structure": "a calculated one from the Alexandria database"}, "ground_state": {"method": "r²SCAN", "program": "our DFT code", "energy_above_hull_meV_per_atom": 14, "magnetic_order": "none"}, "notes_on_the_results": {"notes": ["Within 1.5 eV of the Fermi level the density of states, per eV and atom and averaged over about 0.1 eV, is highest (0.45) at −1.20 eV. Within 1.5 eV of the Fermi level it is lowest (0.19) at +1.15 eV."]}, "run_times": {"this_property": ["Our DFT code, r²SCAN single point with density of states (20 atoms, 300 k-points, 1,296-point k-mesh for the density of states): 43 s on 16 vCPUs (AMD EPYC)."]}}